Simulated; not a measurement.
{"formula": "C15H13FO2", "space_group": "P-1", "property": "band gap", "method": {"name": "HSE06, without phonons or spin–orbit coupling, but for the values that name the coupling", "program": "dft", "known_error": "In our tests on crystals of molecules or rare-gas atoms, HSE06's gap was 2 to 4.6 eV narrower than our G₀W₀'s and 3.8 narrower than one measured band gap, though 0.3 above one edge of absorption."}, "notes": ["Coordinates of k are in the reciprocal axes of the conventional cell."], "values": {"band_gap_eV": 4.2, "gap_type": "indirect", "valence_top_at": "zone-boundary point k = (0, 0, 0.5)", "conduction_bottom_at": "zone-boundary point k = (−0.5, 0.5, 0.5)", "least_direct_gap_eV": 4.24, "least_direct_gap_at": "zone-boundary point k = (0.5, 0, 0)", "band_gap_with_spin_orbit_eV": 4.2}, "structure": {"cell": {"a": 5.566, "b": 9.446, "c": 10.866, "alpha": 91.41, "beta": 105.07, "gamma": 93.07}, "sites": [["C", "2i", 0.0166, 0.3196, 0.3157], ["C", "2i", 0.059, 0.4526, 0.2707], ["C", "2i", 0.0796, 0.4349, 0.7093], ["C", "2i", 0.164, 0.7006, 0.6168], ["C", "2i", 0.2022, 0.9749, 0.6434], ["C", "2i", 0.2249, 0.8393, 0.5682], ["C", "2i", 0.2289, 0.1132, 0.9266], ["C", "2i", 0.2604, 0.4546, 0.6426], ["C", "2i", 0.2486, 0.2269, 0.013], ["C", "2i", 0.3006, 0.5864, 0.5958], ["C", "2i", 0.3764, 0.6845, 0.0373], ["C", "2i", 0.3917, 0.9707, 0.774], ["C", "2i", 0.4075, 0.0999, 0.8587], ["C", "2i", 0.3979, 0.7968, 0.1253], ["C", "2i", 0.4489, 0.327, 0.033], ["H", "2i", 0.0468, 0.331, 0.7441], ["H", "2i", 0.0157, 0.9757, 0.6591], ["H", "2i", 0.1292, 0.2333, 0.3017], ["H", "2i", 0.0764, 0.0328, 0.9135], ["H", "2i", 0.1116, 0.2348, 0.0674], ["H", "2i", 0.2036, 0.4692, 0.2213], ["H", "2i", 0.2206, 0.6062, 0.022], ["H", "2i", 0.2614, 0.8067, 0.1796], ["H", "2i", 0.3662, 0.3658, 0.627], ["H", "2i", 0.3502, 0.8763, 0.8228], ["H", "2i", 0.3971, 0.0931, 0.5561], ["H", "2i", 0.4399, 0.6044, 0.5435], ["H", "2i", 0.4726, 0.4127, 0.104], ["O", "2i", 0.2398, 0.0971, 0.5797], ["O", "2i", 0.3165, 0.8466, 0.4778], ["F", "2i", 0.3742, 0.0463, 0.2503]], "relaxed_in": "r²SCAN+rVV10", "starting_structure": "a measured one from the Crystallography Open Database"}, "ground_state": {"method": "r²SCAN+rVV10", "program": "dft", "energy_above_hull_meV_per_atom": 204, "band_gap_eV": 3.3, "magnetic_order": "none"}, "notes_on_the_results": {"notes": ["Spin–orbit coupling doesn't change the gap in r²SCAN on this structure, and so is taken not to change HSE06's.", "The remaining notes are on the crystal's structure and ground state.", "Its volume ends 8% smaller than in the measured structure from which it began. The calculation leaves out thermal and zero-point expansion."]}, "run_times": {"this_property": ["HSE06 single point with band energies (62 atoms, 12 k-points, bands at 6 k-points): 31 s on 16 vCPUs (AMD EPYC).", "r²SCAN single point, 2 runs (62 atoms): 8 s (20 k-points) and 13 s (72 k-points) on 16 vCPUs.", "r²SCAN single point with band energies, 2 runs (62 atoms, 20 k-points): 55 s (bands at 104 k-points) and 73 s (bands at 60 k-points) on 16 vCPUs.", "r²SCAN+SOC single point with band energies (62 atoms, 20 k-points, with a search for the band edges over many further k-points): 23 s on 16 vCPUs (Intel Xeon).", "Together these used 54 vCPU-minutes.", "Of these, the runs added for a study of the band edges with spin–orbit coupling (methods run: r²SCAN, r²SCAN+SOC) used 46 vCPU-minutes.", "A calculation may also rest on runs that weren't added for it."]}}